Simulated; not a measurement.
{"title": "As (second layer) + Si (top layer) → As (top layer) + Si (second layer), on Si(001)-2×1, strained by +1.5% in its plane", "sort": "direct exchange between the top two layers", "process": "epitaxy on Si from the vapour, or its doping, pretreatment or contamination", "equation": "As (second layer) + Si (top layer) → As (top layer) + Si (second layer)", "surface": "Si(001)-2×1, strained by +1.5% in its plane: rows of dimers, eight to a cell. It is clean.", "series": [{"series": "direct exchange between the top two layers, as the strain changes (dopant: As; crystal: Si; face: (001)-2×1; cover: none)", "what_changes": "the strain", "here": "strained by +1.5% in its plane"}, {"series": "direct exchange between the top two layers, as the dopant changes (crystal: Si; face: (001)-2×1; cover: none; strain: strained by +1.5% in its plane)", "what_changes": "the dopant", "here": "As"}], "method": {"slab": "The slab has 7 atomic layers, and was built, before its strain, at the bulk's r²SCAN+rVV10 lattice constants. Its lowest two layers are held, as is the underside's ending of H. The top's reconstruction and cover were chosen, and weren't tested against others. For this record DFT relaxed all but the 64 held atoms of the slab's 144 (Si₁₁₁AsH₃₂), in a periodic cell of 15.61 by 15.61 Å at 90° (2.44 nm²) that is 22.5 Å high.", "dft": "Plane-wave PAW DFT in our DFT code, with a cutoff of 510 eV (around which the plane waves fade out), the single k-point (0.25, 0.25), Gaussian smearing of 0.02 eV and a dipole correction. Structures were converged on r²SCAN+rVV10's own forces, to 0.03 eV/Å unless a doubt says otherwise, by our optimiser, in which a learned potential only chooses the next point. Each energy is then a single point with a search for lower electronic states, magnetic ones included. The values in HSE06-D3(BJ), rev-vdW-DF2 and RPBE are such single points on r²SCAN+rVV10's structures, and not those methods' own minima or saddles. RPBE has no dispersion term, so can put a state that dispersion binds, as it does a large adsorbed molecule, far too high.", "search": "Paths were searched with the potential PET-MAD (PET-MAD-S 1.6, learned from r²SCAN without spin), with D3(BJ) added. It relaxed 32 chains of images to 2 given ends, and found 32 paths, repeats included. 3 of the lowest paths were then tried in DFT. The record gives one that runs downhill from the gas if there is one, and otherwise the lowest, preferring those without side reactions. Each saddle has a negative curvature in DFT, and was followed down on both sides. A lower path, or another reaction altogether, may exist.", "zero_point_terms": "They are harmonic, from the vibrations of 7 atoms at and around the reacting bonds, with all the others held. Each is for r²SCAN+rVV10's own states, and needn't suit a method whose value is between others. ", "warnings": "The optimiser's points go through the program's interface for dynamics, which can warn of a trajectory's energy whenever the search jumps to an unrelated structure. A real change of electronic state at a given structure shows against its single point, and is then listed as a doubt."}, "known_errors": ["This sort of step hasn't been checked against measurements. Where 17 of our saddles' energies from the gas were set against experiments, mostly for small molecules on silicon and metals, r²SCAN+rVV10 was off by 0.38 eV on average (70% of their mean size), and too low in 16. On the same structures the error was 0.30 eV (55%) in rev-vdW-DF2, 0.28 eV (51%) in RPBE.", "In 94 random steps of this kind, a second search with two to four times the tries found a path more than 0.1 eV lower, or one with no barrier, in 6, where barriers averaged 1.0 eV. Six slower ones hadn't ended, and neither search can find a mechanism that wasn't among its routes.", "On our structures, mostly of non-metals, VASP's single points repeated 133 of r²SCAN+rVV10's barriers to 0.008 eV on average (1% of their mean size), and 159 reaction energies to 0.012 eV (1%). A finer k-mesh moved such values by under 0.01 eV on average (under 1%), and by 0.17 eV at most.", "Energies are electronic ones, extrapolated to no smearing, with no zero-point, thermal or entropy terms and no spin–orbit coupling. They hold for this slab and coverage, and the slab's size wasn't varied for this case."], "doubts": ["Some of these results are doubtful; see the notes after them."], "reacting_bonds": {"site_and_mechanism": "the two bonded atoms swap places directly, with no adatom or vacancy to help"}, "outcome": "6 saddles were found on the path.", "values": [{"quantity": "barrier", "definition": "The energy of saddle 4 less that of the surface before the step. It's the path's largest rise from a minimum to a later saddle.", "eV": {"r²SCAN+rVV10": 1.12, "HSE06-D3(BJ)": 1.23, "rev-vdW-DF2": 1.13, "RPBE": 1.17}, "agreement": "The slab's 3 methods with dispersion span 0.11 eV, or 10% of r²SCAN+rVV10's value.", "zero_point_term_to_add_eV": {"r²SCAN+rVV10": -0.01}}, {"quantity": "reverse barrier", "definition": "The energy of saddle 4 less that of the path's end. It's the largest such rise on the way back from the path's end.", "eV": {"r²SCAN+rVV10": 2.04, "HSE06-D3(BJ)": 2.05, "rev-vdW-DF2": 1.79, "RPBE": 1.84}, "agreement": "The slab's 3 methods with dispersion span 0.26 eV, or 13% of r²SCAN+rVV10's value.", "zero_point_term_to_add_eV": {"r²SCAN+rVV10": -0.03}}, {"quantity": "reaction energy", "definition": "The energy of the path's end less that of the surface before the step. It's negative where the step releases energy. The product is the minimum in which this path ends, and may not be the lowest.", "eV": {"r²SCAN+rVV10": -0.92, "HSE06-D3(BJ)": -0.82}, "zero_point_term_to_add_eV": {"r²SCAN+rVV10": 0.02}}], "rate_constants": {"about": "log₁₀ of rates in s⁻¹ over one saddle at one site, by harmonic transition-state theory. Each takes its method's energies, and r²SCAN+rVV10's quantum vibrations of the atoms that the zero-point terms cover, with those under 50 cm⁻¹ raised to that. The spread is that of the methods with dispersion. It isn't the whole error, since tunnelling, other paths, anharmonic motion and the other atoms' entropy are left out. None is given where a barrier is too low for the theory, or from a molecule that the method binds by under 3kT. They haven't been checked against measurements, and aren't rates of growth or etching.", "tables": [{"of": "From the surface before the step over saddle 4. ", "rates": [{"celsius": 400, "log10_per_second": {"r²SCAN+rVV10": 4.2, "HSE06-D3(BJ)": 3.4, "rev-vdW-DF2": 4.2, "RPBE": 3.9}, "spread_in_decades": 0.8}, {"celsius": 600, "log10_per_second": {"r²SCAN+rVV10": 6.2, "HSE06-D3(BJ)": 5.5, "rev-vdW-DF2": 6.1, "RPBE": 5.9}, "spread_in_decades": 0.7}, {"celsius": 800, "log10_per_second": {"r²SCAN+rVV10": 7.4, "HSE06-D3(BJ)": 6.8, "rev-vdW-DF2": 7.3, "RPBE": 7.2}, "spread_in_decades": 0.6}, {"celsius": 1000, "log10_per_second": {"r²SCAN+rVV10": 8.2, "HSE06-D3(BJ)": 7.8, "rev-vdW-DF2": 8.2, "RPBE": 8.0}, "spread_in_decades": 0.4}]}, {"of": "Backwards from the path's end over saddle 4. ", "rates": [{"celsius": 400, "log10_per_second": {"r²SCAN+rVV10": -2.2, "HSE06-D3(BJ)": -2.3, "rev-vdW-DF2": -0.3, "RPBE": -0.7}, "spread_in_decades": 2.0}, {"celsius": 600, "log10_per_second": {"r²SCAN+rVV10": 1.3, "HSE06-D3(BJ)": 1.3, "rev-vdW-DF2": 2.7, "RPBE": 2.4}, "spread_in_decades": 1.4}, {"celsius": 800, "log10_per_second": {"r²SCAN+rVV10": 3.5, "HSE06-D3(BJ)": 3.5, "rev-vdW-DF2": 4.7, "RPBE": 4.4}, "spread_in_decades": 1.2}, {"celsius": 1000, "log10_per_second": {"r²SCAN+rVV10": 5.0, "HSE06-D3(BJ)": 5.0, "rev-vdW-DF2": 6.0, "RPBE": 5.8}, "spread_in_decades": 1.0}]}]}, "notes": ["Where two minima follow each other on the path, the saddle between them wasn't located. They can differ in conformation or in bonding.", "HSE06-D3(BJ)'s values are less sure, since the program warned of the surface before the step, saddle 1, saddle 2, saddle 3, saddle 4, saddle 5, saddle 6 and the path's end (dispersion reference change, gap may close)."], "states": {"about": "All of these are r²SCAN+rVV10's, unless a key names another method. An atom's number is its place in the cell, and a bonded neighbour is any atom within about 1.3 times the sum of the covalent radii, which at a saddle can be a mere contact. Energies count from the surface before the step, with any arriving gas far away. An imaginary wavenumber is from DFT's curvature along a direction that the optimiser's model gave, so its size is a lower limit. Bader's charges are left out where their basins were doubtful, and on a slab with covalent bonds between like atoms, where their signs can mislead. Löwdin's are on another scale, and are too positive by the electrons that their orbitals miss, as their mean shows. Atoms' moments are Hirshfeld's. A slab's gap and edges are those of the whole thin slab at its k-points, surface states and underside included, so they aren't the material's own. Those points omit Γ, so they can overstate even the slab's gap, and serve only to compare states. The dipole is the whole cell's, and is positive where its positive end is on top.", "in_order": [{"state": "the surface before the step", "is": "a minimum", "energy_eV": 0.0, "bonded_neighbours_Å": {"As23": "Si11 2.39, Si39 2.42, Si38 2.47, Si7 2.51", "Si11": "Si27 2.32, Si12 2.32, As23 2.39"}, "loewdin_charges_e": {"As23": 0.03, "Si11": 0.24, "mean of all atoms": 0.04}, "moments_muB": {"cell": 1.0, "Si8": 0.23, "Si11": 0.13, "Si3": 0.12}, "gap_eV": {"r²SCAN+rVV10": 0.23, "HSE06-D3(BJ)": 0.39}, "band_edges_from_the_vacuum_eV": {"r²SCAN+rVV10": {"highest_filled": -5.08, "lowest_empty": -4.85}, "HSE06-D3(BJ)": {"highest_filled": -5.04, "lowest_empty": -4.65}}, "dipole_e_Å": -0.4}, {"state": "the path's start", "is": "a minimum", "energy_eV": 0.0}, {"state": "intermediate 1", "is": "a minimum", "energy_eV": 0.34}, {"state": "saddle 1", "is": "a saddle", "energy_eV": 0.84, "imaginary_wavenumber_per_cm": 141, "bonded_neighbours_Å": {"As23": "Si7 2.37, Si11 2.37, Si38 2.45", "Si11": "Si27 2.31, Si12 2.32, Si43 2.89, As23 2.37"}, "loewdin_charges_e": {"As23": -0.06, "Si11": 0.24, "mean of all atoms": 0.04}, "moments_muB": {"cell": 1.0, "Si16": 0.11}, "gap_eV": {"r²SCAN+rVV10": 0.09, "HSE06-D3(BJ)": 0.2}, "dipole_e_Å": -0.41, "other_bonds_since_the_reactants": "Si7–Si39 formed, and As23–Si39 parted"}, {"state": "intermediate 2", "is": "a minimum", "energy_eV": 0.21, "other_bonds_since_the_reactants": "Si7–Si39 formed, and As23–Si39 parted"}, {"state": "saddle 2", "is": "a saddle", "energy_eV": 0.99, "imaginary_wavenumber_per_cm": 72, "bonded_neighbours_Å": {"As23": "Si11 2.35, Si38 2.46, Si7 2.77, Si27 2.95", "Si11": "Si39 2.33, Si59 2.36, Si12 2.36, Si24 2.78, As23 2.35"}, "loewdin_charges_e": {"As23": -0.01, "Si11": 0.2, "mean of all atoms": 0.04}, "moments_muB": {"cell": 1.0, "Si15": 0.36}, "gap_eV": {"r²SCAN+rVV10": 0.23, "HSE06-D3(BJ)": 0.53}, "dipole_e_Å": -0.31, "other_bonds_since_the_reactants": "Si7–Si39, Si8–Si39, Si11–Si24, Si11–Si39, Si11–Si59 and As23–Si27 formed, and Si11–Si27, As23–Si39 and Si39–Si59 parted"}, {"state": "intermediate 3", "is": "a minimum", "energy_eV": 0.78, "other_bonds_since_the_reactants": "Si7–Si39, Si8–Si39, Si11–Si24, Si11–Si39, Si11–Si59 and As23–Si27 formed, and Si7–As23, Si11–Si27, As23–Si39 and Si39–Si59 parted"}, {"state": "saddle 3", "is": "a saddle", "energy_eV": 0.84, "imaginary_wavenumber_per_cm": 49, "bonded_neighbours_Å": {"As23": "Si11 2.34, Si27 2.51, Si38 2.53", "Si11": "Si39 2.29, Si59 2.37, Si12 2.37, Si24 2.71, As23 2.34"}, "loewdin_charges_e": {"As23": -0.06, "Si11": 0.2, "mean of all atoms": 0.04}, "moments_muB": {"cell": 1.0, "Si4": 0.4, "Si15": 0.26}, "gap_eV": {"r²SCAN+rVV10": 0.37, "HSE06-D3(BJ)": 0.6}, "dipole_e_Å": -0.32, "other_bonds_since_the_reactants": "Si7–Si39, Si8–Si39, Si11–Si24, Si11–Si39, Si11–Si59 and As23–Si27 formed, and Si7–As23, Si11–Si27, As23–Si39 and Si39–Si59 parted"}, {"state": "intermediate 4", "is": "a minimum", "energy_eV": 0.83, "other_bonds_since_the_reactants": "Si7–Si39, Si8–Si39, Si11–Si24, Si11–Si39, Si11–Si59 and As23–Si27 formed, and Si7–As23, Si11–Si27, As23–Si39 and Si39–Si59 parted"}, {"state": "saddle 4", "is": "a saddle", "energy_eV": 1.12, "imaginary_wavenumber_per_cm": 83, "bonded_neighbours_Å": {"As23": "Si11 2.31, Si27 2.44, Si12 2.85", "Si11": "Si39 2.27, Si59 2.29, Si12 2.45, Si24 2.54, As23 2.31"}, "loewdin_charges_e": {"As23": 0.02, "Si11": 0.18, "mean of all atoms": 0.04}, "moments_muB": {"cell": 1.0, "Si4": 0.48}, "gap_eV": {"r²SCAN+rVV10": 0.34, "HSE06-D3(BJ)": 0.56}, "dipole_e_Å": -0.25, "other_bonds_since_the_reactants": "Si7–Si39, Si8–Si39, Si11–Si24, Si11–Si39, Si11–Si59, Si12–As23 and As23–Si27 formed, and Si7–As23, Si11–Si27, As23–Si38, As23–Si39 and Si39–Si59 parted"}, {"state": "intermediate 5", "is": "a minimum", "energy_eV": 0.95, "other_bonds_since_the_reactants": "Si7–Si39, Si8–Si39, Si11–Si24, Si11–Si39, Si11–Si59, Si12–As23 and As23–Si27 formed, and Si7–As23, Si11–Si27, As23–Si38, As23–Si39 and Si39–Si59 parted"}, {"state": "intermediate 6", "is": "a minimum", "energy_eV": 0.63, "other_bonds_since_the_reactants": "Si7–Si39, Si8–Si39, Si11–Si24, Si11–Si39, Si11–Si59, Si12–As23 and As23–Si27 formed, and Si7–As23, Si11–Si27, As23–Si38, As23–Si39 and Si39–Si59 parted"}, {"state": "saddle 5", "is": "a saddle", "energy_eV": 0.94, "imaginary_wavenumber_per_cm": 218, "bonded_neighbours_Å": {"As23": "Si11 2.33, Si12 2.39, Si27 2.44", "Si11": "Si39 2.27, Si59 2.33, Si12 2.67, As23 2.33"}, "loewdin_charges_e": {"As23": 0.0, "Si11": 0.17, "mean of all atoms": 0.04}, "moments_muB": {"cell": 1.0, "Si38": 0.37, "Si12": 0.18}, "gap_eV": {"r²SCAN+rVV10": 0.37}, "dipole_e_Å": -0.34, "other_bonds_since_the_reactants": "Si7–Si39, Si8–Si39, Si11–Si39, Si11–Si59, Si12–As23 and As23–Si27 formed, and Si7–As23, Si11–Si27, As23–Si38, As23–Si39 and Si39–Si59 parted"}, {"state": "intermediate 7", "is": "a minimum", "energy_eV": 0.2, "other_bonds_since_the_reactants": "Si7–Si39, Si8–Si39, Si11–Si38, Si11–Si39, Si11–Si59, Si12–As23 and As23–Si27 formed, and Si7–As23, Si11–Si12, Si11–Si27, As23–Si38, As23–Si39 and Si39–Si59 parted"}, {"state": "saddle 6", "is": "a saddle", "energy_eV": 0.3, "imaginary_wavenumber_per_cm": 122, "bonded_neighbours_Å": {"As23": "Si11 2.36, Si12 2.42, Si27 2.44", "Si11": "Si39 2.34, Si38 2.43, Si7 2.58, Si59 2.89, As23 2.36"}, "loewdin_charges_e": {"As23": -0.07, "Si11": 0.17, "mean of all atoms": 0.04}, "moments_muB": {"cell": 1.0, "Si12": 0.52}, "gap_eV": {"r²SCAN+rVV10": 0.23, "HSE06-D3(BJ)": 0.52}, "dipole_e_Å": -0.31, "other_bonds_since_the_reactants": "Si7–Si11, Si7–Si39, Si8–Si39, Si11–Si38, Si11–Si39, Si11–Si59, Si12–As23 and As23–Si27 formed, and Si7–As23, Si11–Si12, Si11–Si27, As23–Si38, As23–Si39 and Si39–Si59 parted"}, {"state": "the path's end", "is": "a minimum", "energy_eV": -0.92, "bonded_neighbours_Å": {"As23": "Si11 2.42, Si27 2.44, Si12 2.44", "Si11": "Si39 2.35, Si7 2.36, Si38 2.40, As23 2.42"}, "loewdin_charges_e": {"As23": -0.1, "Si11": 0.12, "mean of all atoms": 0.04}, "moments_muB": {"cell": 1.0, "Si12": 0.55, "Si7": 0.44, "Si8": -0.4}, "gap_eV": {"r²SCAN+rVV10": 0.41, "HSE06-D3(BJ)": 0.74}, "dipole_e_Å": -0.3, "other_bonds_since_the_reactants": "Si7–Si11, Si11–Si38, Si11–Si39, Si12–As23 and As23–Si27 formed, and Si7–As23, Si11–Si12, Si11–Si27, As23–Si38 and As23–Si39 parted"}]}, "structures": {"about": "Positions in Å of the reacting groups and the atoms that hold them, with the vacuum along +z. The slab is periodic in its plane, so two bonded atoms may be printed a cell apart. The minima and saddles are r²SCAN+rVV10's.", "the path's start": "Si7 8.49 3.88 15.20; Si11 8.85 7.90 14.34; Si12 11.04 7.78 15.12; As23 7.93 5.80 13.67; Si24 11.60 5.92 13.71; Si27 7.89 9.91 13.71; Si38 5.80 5.87 12.42; Si39 9.82 5.83 12.15; Si43 9.75 9.76 12.21; Si59 9.77 7.81 10.90", "saddle 1": "Si7 8.91 4.07 14.08; Si11 8.91 7.92 14.25; Si12 11.07 7.80 15.08; As23 7.53 5.99 14.14; Si24 11.71 5.92 13.72; Si27 7.90 9.93 13.70; Si38 5.76 5.89 12.44; Si39 9.96 5.73 12.21; Si43 9.75 9.76 12.19; Si59 9.71 7.76 10.97", "saddle 2": "Si7 8.60 4.17 14.54; Si11 9.46 7.07 13.17; Si12 10.89 7.75 14.92; As23 7.42 6.66 14.26; Si24 11.87 5.88 13.87; Si27 7.79 9.54 13.70; Si38 5.83 5.98 12.52; Si39 9.99 4.85 12.73; Si43 9.69 9.95 12.28; Si59 9.71 7.97 11.00", "saddle 3": "Si7 8.62 3.96 14.90; Si11 9.51 6.99 13.15; Si12 10.92 7.71 14.91; As23 7.42 7.21 14.18; Si24 11.82 5.79 13.89; Si27 7.75 9.61 13.54; Si38 5.83 6.13 12.53; Si39 9.76 4.72 12.94; Si43 9.71 9.84 12.20; Si59 9.73 7.88 10.97", "saddle 4": "Si7 8.49 3.98 14.93; Si11 9.68 6.95 12.89; Si12 10.78 7.79 14.91; As23 8.00 7.44 14.38; Si24 11.71 5.83 13.93; Si27 7.90 9.75 13.60; Si38 5.95 5.98 12.62; Si39 9.57 4.68 12.96; Si43 9.74 9.89 12.15; Si59 9.77 7.98 10.84", "saddle 5": "Si7 8.54 3.94 14.93; Si11 8.99 6.87 12.86; Si12 10.80 7.83 14.58; As23 8.44 7.86 14.89; Si24 11.64 5.76 13.83; Si27 7.99 9.93 13.68; Si38 5.87 5.92 12.41; Si39 9.60 4.69 12.95; Si43 9.72 9.93 12.11; Si59 9.69 7.96 10.92", "saddle 6": "Si7 8.59 4.21 14.55; Si11 8.16 6.37 13.21; Si12 10.92 7.90 14.81; As23 8.50 7.89 14.98; Si24 11.81 5.94 13.86; Si27 7.99 9.90 13.70; Si38 5.92 5.93 12.38; Si39 10.02 5.06 12.66; Si43 9.72 9.76 12.15; Si59 9.56 7.72 11.07", "the path's end": "Si7 8.61 3.94 14.74; Si11 7.94 5.94 13.67; Si12 10.84 7.82 14.82; As23 8.42 7.83 15.10; Si24 11.59 5.88 13.69; Si27 7.96 9.77 13.69; Si38 5.85 5.87 12.48; Si39 9.76 5.87 12.19; Si43 9.73 9.74 12.17; Si59 9.77 7.80 10.87"}, "notes_on_the_results": {"doubts": ["In at least one state a bare dimer is flat, with opposed spins, where the clean face's are buckled. ", "The program warned of the electronic state or energy of intermediate 1 (unconfirmed state).", "The program warned of the electronic state or energy of saddle 1 (unconfirmed state).", "The program warned of the electronic state or energy of saddle 3 (unconfirmed state)."]}, "run_times": ["r²SCAN+rVV10 relaxation in our DFT code, with the learned potential PET-MAD choosing the steps, 5 runs (144 atoms): 207 to 619 s each on 16 vCPUs (AMD EPYC).", "r²SCAN+rVV10 single point in our DFT code, with a search for lower electronic states, 20 runs (144 atoms): 123 to 720 s each on 16 vCPUs (AMD EPYC, Intel Xeon).", "search for the step's paths with the learned potential PET-MAD and D3(BJ) (144 atoms): 4,474 s on 16 vCPUs (AMD EPYC).", "r²SCAN+rVV10 search for saddles and their ends in our DFT code, with the learned potential PET-MAD choosing the steps (144 atoms): 14,006 s on 16 vCPUs (AMD EPYC).", "rev-vdW-DF2 single point in our DFT code, with a search for lower electronic states (144 atoms): 241 s on 16 vCPUs (Intel Xeon).", "RPBE single point in our DFT code, with a search for lower electronic states (144 atoms): 202 s on 16 vCPUs (Intel Xeon).", "HSE06-D3(BJ) single point in our DFT code, with a search for lower electronic states (144 atoms): 21 s on one H200.", "rev-vdW-DF2 single points on 7 structures in our DFT code, with a search for lower electronic states (144 atoms): 1,553 s on 16 vCPUs (AMD EPYC).", "RPBE single points on 7 structures in our DFT code, with a search for lower electronic states (144 atoms): 1,143 s on 16 vCPUs (AMD EPYC).", "HSE06-D3(BJ) single points on 7 structures in our DFT code, with a search for lower electronic states (144 atoms): 182 s on one H200.", "r²SCAN+rVV10 force constants by finite differences in our DFT code, 8 runs (144 atoms): 1,198 to 3,073 s each on 16 vCPUs (AMD EPYC, Intel Xeon)."]}